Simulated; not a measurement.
{"formula": "Y2FeRh2Ir2B4", "space_group": "Fmmm", "property": "magnetic ground state among collinear orders", "method": {"name": "r²SCAN", "program": "dft", "known_error": "On metals of V to Ni other than oxides and halides in our tests, it told rightly whether a magnet has a net moment or is an antiferromagnet in 82 of 96, made strong magnets' net moments 14% too large on average, and gave moments to 13 of 22 that have no magnetic order. Its competing phases and elements may have used any of our builds. Put on one zero, their energies agreed within 0.13 meV per atom in nine of ten, but about one magnetic run in fifty ended in another state."}, "notes": ["The values leave out spin–orbit coupling.", "r²SCAN puts the magnetic metals Cr, Fe and Co too low in energy beside many of their compounds, so one that has been made can seem unstable, most of all where that element is among its competing phases."], "structure": {"cell": {"a": 5.431, "b": 9.349, "c": 11.288}, "sites": [["Y", "8i", 0, 0, 0.3614], ["Fe", "4a", 0, 0, 0], ["Rh", "8f", 0.25, 0.25, 0.25], ["Ir", "8e", 0.25, 0.25, 0], ["B", "16m", 0, 0.1488, 0.1289]], "relaxed_in": "r²SCAN", "starting_structure": "a calculated one from the Open Quantum Materials Database"}, "values": {"magnetic_order": "none", "kind_of_order_is_decided_in_this_method": true, "net_moment_μB_per_formula_unit": 0.0}, "ground_state": {"method": "r²SCAN", "program": "dft", "energy_above_hull_meV_per_atom": 63}, "notes_on_the_results": {"notes": ["No lower state came from starting with parallel or opposed spins."]}}